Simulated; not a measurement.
{"formula": "CrON", "space_group": "C2/m", "property": "orbital make-up of the electronic states", "method": {"name": "r²SCAN, with Löwdin's projections of the states", "program": "our DFT code", "known_error": "In our tests on 61 crystals, our DFT code and VASP agreed within 0.05 eV on a centre and 1 point on a share nine times in ten, but another choice of orbitals often changes a share by 10 to 60% of itself, and typically moves a centre by 0.1 eV, or by 0.3 for an early metal's d and 0.7 for a metal's p."}, "notes": ["Our DFT code projects the states on free atoms' orbitals, made orthogonal by Löwdin's method, and our own script averages over energy, so counts and shares are approximate.", "A shell's centre is the mean energy of the middle 80% of its filled states, over all its element's atoms, and its marks are the means around their 10% and 90% points. Its count includes its share of the bonds, so a formally empty shell has one too.", "What a shell has below the lowest energy that is counted, as in the 2s bands of N, O and F, is left out, so its count can be short.", "Energies are from the valence-band top, and states are counted down to −12 eV. A shell may have gaps between its marks, so its centre is a mean and needn't be a level. Weight in a distant band can pull a mark far out, and the centre too.", "The shares of the highest filled and the lowest empty state are means over any states that are degenerate with them. Those within 0.3 eV can differ, since a flatter band nearby can outweigh that state.", "The rest of the states lies in shells that aren't named, such as most elements' outer s, or in no orbital, as between the atoms. Most metals' empty p shells aren't projected on, so their neighbours' counts and shares take in part of that weight.", "The remaining notes are on the crystal's structure and ground state.", "r²SCAN can choose the wrong magnetic order, or give one to a crystal that really has none."], "caution": "The crystal's structure or ground state is in some doubt; see the notes after the results.", "values": {"filled_shells": {"Cr 3d": {"electrons_per_atom": 4.1, "centre_eV": -3.29, "lower_mark_eV": -7.2, "upper_mark_eV": -1.0}, "O 2p": {"electrons_per_atom": 4.9, "centre_eV": -5.05, "lower_mark_eV": -7.4, "upper_mark_eV": -2.6}, "N 2p": {"electrons_per_atom": 3.5, "centre_eV": -5.29, "lower_mark_eV": -8.4, "upper_mark_eV": -1.3}}, "shares_within_0.3_eV_of_the_valence_band_top_percent": {"N 2p": 47, "Cr 3d": 36, "O 2p": 10, "the rest": 6}, "shares_within_0.3_eV_of_the_conduction_band_bottom_percent": {"Cr 3d": 74, "O 2p": 11, "N 2p": 6, "the rest": 8}, "shares_of_the_highest_filled_state_percent": {"N 2p": 50, "Cr 3d": 31, "O 2p": 13, "the rest": 6}, "shares_of_the_lowest_empty_state_percent": {"Cr 3d": 82, "O 2p": 7, "N 2p": 2, "the rest": 10}}, "structure": {"cell": {"a": 6.512, "b": 2.972, "c": 5.245, "beta": 83.37}, "sites": [["Cr", "4i", 0.1798, 0, 0.2602], ["O", "4i", 0.1339, 0, 0.6339], ["N", "4i", 0.0936, 0.5, 0.0391]], "relaxed_in": "r²SCAN", "starting_structure": "a calculated one from the Alexandria database"}, "ground_state": {"method": "r²SCAN", "program": "our DFT code", "energy_above_hull_meV_per_atom": 408, "magnetic_order": "antiferromagnetic"}, "notes_on_the_results": {"notes": ["The remaining notes are on the crystal's structure and ground state.", "Another structure of this formula, one from Alexandria in space group I4/mmm, lies 106 meV per atom below the crystal.", "Without a U, the gap in r²SCAN of a compound with moments on an open d shell can be several times too narrow.", "Another antiferromagnetic order, with about half the gap in r²SCAN, wasn't relaxed, and may lie as low once it is."]}, "run_times": {"this_property": ["Our DFT code, r²SCAN single point with density of states (12 atoms, 324 k-points, 2,244-point k-mesh for the density of states, spin-polarised): 72 s on 16 vCPUs (Intel Xeon)."]}}